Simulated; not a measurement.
{"formula": "Er2Al", "space_group": "Pnma", "property": "orbital make-up of the electronic states", "method": {"name": "r²SCAN, with Löwdin's projections of the states", "program": "our DFT code", "known_error": "In our tests on 61 crystals, our DFT code and VASP agreed within 0.05 eV on a centre and 1 point on a share nine times in ten, but another choice of orbitals often changes a share by 10 to 60% of itself, and typically moves a centre by 0.1 eV, or by 0.3 for an early metal's d and 0.7 for a metal's p."}, "notes": ["Our DFT code projects the states on free atoms' orbitals, made orthogonal by Löwdin's method, and our own script averages over energy, so counts and shares are approximate.", "A shell's centre is the mean energy of the middle 80% of its filled states, over all its element's atoms, and its marks are the means around their 10% and 90% points. Its count includes its share of the bonds, so a formally empty shell has one too.", "Energies are from the Fermi level, and states are counted down to −17 eV. A shell may have gaps between its marks, so its centre is a mean and needn't be a level. Weight in a distant band can pull a mark far out, and the centre too.", "Densities of states are of both spins, and are converged to about 5%, except beside narrow peaks and in dips. Those at the Fermi level are averaged over about 0.1 eV, so beside a steep edge they take in its tail.", "The rest of the states lies in shells that aren't named, such as most elements' outer s, or in no orbital, as between the atoms. Most metals' empty p shells aren't projected on, so their neighbours' counts and shares take in part of that weight.", "The d shell of Er is wide enough to take in part of the neighbours' states, so its weight in the filled states and at the Fermi level can be too high.", "The remaining notes are on the crystal's structure and ground state.", "Er is calculated as trivalent, with its 4f electrons held in the core, so their moment and levels are left out. Its PAW file is pslibrary's, regenerated with an added f projector that was set by agreement with VASP."], "caution": "The crystal's structure or ground state is in some doubt; see the notes after the results.", "structure": {"cell": {"a": 6.48, "b": 5.033, "c": 9.314}, "sites": [["Er", "4c", 0.0264, 0.25, 0.2103], ["Er", "4c", 0.1896, 0.25, 0.5727], ["Al", "4c", 0.2103, 0.25, 0.8966]], "relaxed_in": "r²SCAN", "starting_structure": "a calculated one from the Materials Project"}, "values": {"filled_shells": {"Er 5d": {"electrons_per_atom": 2.1, "centre_eV": -1.63, "lower_mark_eV": -4.4, "upper_mark_eV": -0.3}, "Al 3p": {"electrons_per_atom": 2.4, "centre_eV": -1.89, "lower_mark_eV": -3.8, "upper_mark_eV": -0.7}}, "states_at_the_fermi_level_per_eV_per_atom": 0.71, "mean_states_per_eV_per_atom_in_ranges_from_the_fermi_level": {"−1.5 to 0 eV": 0.75, "−0.3 to 0 eV": 0.72, "0 to 0.3 eV": 0.9, "0 to 1.5 eV": 0.93}, "shares_at_the_fermi_level_percent": {"Er 5d": 76, "Al 3p": 15, "the rest": 9}, "states_at_the_fermi_level_per_eV_per_atom_of_its_element": {"Er 5d": 0.81, "Al 3p": 0.32}}, "ground_state": {"method": "r²SCAN", "program": "our DFT code", "energy_above_hull_meV_per_atom": 0, "magnetic_order_without_4f_moments": "none"}, "notes_on_the_results": {"notes": ["Within 1.5 eV of the Fermi level the density of states, per eV and atom and averaged over about 0.1 eV, is highest (1.22) at +1.30 eV. Within 1.5 eV of the Fermi level it is lowest (0.35) at −0.50 eV.", "The remaining notes are on the crystal's structure and ground state.", "Learned potentials relaxed some other structures of this formula and put them higher, and DFT didn't calculate them, so one may still be lower."]}, "run_times": {"this_property": ["Our DFT code, r²SCAN single point with density of states (12 atoms, 168 k-points, 910-point k-mesh for the density of states): 54 s on 16 vCPUs (AMD EPYC)."]}}